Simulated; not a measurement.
{"series": "F on the dangling bonds in a stack of nitrided SiO₂ on the polar faces of 4H-SiC", "what_changes": "the site", "about": "These values are gathered from the members' own records, and the series may have further members that aren't given here. A pair of members is compared in the methods that have both. The methods disagree on it if two put it in opposite orders, each by more than any stated margin, and it's otherwise too close to tell if one is within that margin. Signs are counted likewise. A percentage is null where the mean size is within the margin. Agreement between methods doesn't show that they're right.", "quantities": [{"quantity": "the binding energy against the free atoms or radicals, in eV, with the Fermi level at mid-gap in 4H-SiC", "methods_and_checks": ["Plane-wave PAW DFT, with waves that fade out about a cutoff of 510 eV and end at 561, the one k-point (¼, ¼, ¼) and 0.01 eV of Gaussian smearing. The meta-GGA r²SCAN and the screened hybrid HSE06 each relaxed all the atoms, at a fixed lattice. The learned potential PET-MAD proposed the forms. Each defect is in its lowest held charge, and a group such as OH is whole unless a note says otherwise. A layer's band edges are calculated apart, in the same functional on a k-mesh, and lined up by the potential at its inner atoms. They are the bulk material's, and lack a thin layer's confinement, though a monolayer's are those of the lone sheet. A crystal's have r²SCAN's shift from spin–orbit coupling, which nothing else has, and a glass's lie in the tails of its bands. Against 10 measured activation energies of H₂'s reaction with dangling bonds and of the H's loss, with zero-point terms, HSE06 was 0.35 eV off on average (16% of their size). That missed our marks, but beat predicting no change between like cases. The others' mean misses were: HISS 0.36 eV (17%), r²SCAN 0.39 eV (18%). At the Si and Ge of a channel, its barriers counted from H₂ in the gas were on average 0.33 eV too low (21%), and its energies to free an H atom 0.48 eV too high (18%). Some of the measured barriers count from H₂ dissolved in the oxide, which could move that first error by 0.1 eV (6%) either way. Those are all in Si, SiGe, SiC or SiO₂, and no other material's, passivant's or step's energy was checked. r²SCAN's anharmonic X–H stretches were on average 2.6% from 12 measured ones, some of them on free surfaces. That failed our check, as it did no better between like cases than predicting no change. Against 10 measured levels of dangling bonds at Si and SiC under SiO₂, HSE06 was 0.58 eV off on average (28% of the gap). That failed our check, as it did no better between like cases than predicting no change. On Si its +1/0 levels were on average 0.31 eV too low (28%), and its 0/−1 levels 0.13 eV too high (12%). On SiC those of a C adatom over a second-layer C, which may not be the measured centre, were 2.01 eV too high (62%). On the hollow site, which was tried afterwards, its +1/0 level was 0.43 eV too low (13%), and its 0/−1 level 0.92 eV too high (28%). Against 46 measured levels of main-group defects in bulk crystals, placed in the middle of such stacks' channels, HSE06 gave a value for 43, and was 0.13 eV off on average (7% of the gap). That missed our marks, but beat predicting no change between like cases. Against 24 measured levels of transition metals placed likewise, HSE06 was 0.18 eV off on average (13% of the gap). That passed our check. Against 9 measured levels in insulators, which are less surely assigned, HSE06 gave a value for 7, and was 0.54 eV off on average (8% of the insulator's calculated gap), mostly too low. That missed our marks, but beat predicting no change between like cases. Against 36 measured valence offsets at insulators, HSE06 was 0.73 eV off on average (36% of their size), mostly too low. That missed our marks, but beat predicting no change between like cases. HSE06's isotropic hyperfine couplings were a median of 22% from 9 measured ones. That missed our marks, but beat predicting no change between like cases."], "members": [{"member": "a dangling bond on C, backed by three Si (a C adatom over a second-layer C), at H182, 0.4 Å into the amorphous SiO₂ from interface 1, the Si face, (0001), of 4H-SiC under nitrided SiO₂", "note": "At mid-gap HSE06 has the charge +1 when bare, and 0 with the passivant. The stack was built round an H atom at this site, so a larger passivant may have less room than one that was there as the insulator grew.", "HSE06": 4.02, "HISS": 3.9, "r²SCAN": 4.25}, {"member": "a dangling bond on C, backed by three Si, at H184, 1.0 Å into the 4H-SiC from interface 2, the C face, (000-1), of 4H-SiC under nitrided SiO₂", "note": "The stack was built round an H atom at this site, so a larger passivant may have less room than one that was there as the insulator grew.", "HSE06": 3.57, "HISS": 3.56, "r²SCAN": 3.67}, {"member": "a dangling bond on Si, backed by three C, at H183, 0.7 Å into the 4H-SiC from interface 1, the Si face, (0001), of 4H-SiC under nitrided SiO₂", "note": "The stack was built round an H atom at this site, so a larger passivant may have less room than one that was there as the insulator grew.", "HSE06": 6.4, "HISS": 6.54, "r²SCAN": 6.59}], "agreement": {"margin": 0.05, "all methods": {"on_each_member's_sign": {"agree": 3, "disagree": 0}, "on_each_pair's_order": {"agree": 3, "disagree": 0}}, "HISS against HSE06": {"on_each_member's_sign": {"agree": 3, "disagree": 0}, "on_each_pair's_order": {"agree": 3, "disagree": 0}, "mean_difference": 0.00333, "mean_absolute_difference_as_percent_of_the_mean_size": 1.9, "mean_absolute_difference_in_changes_between_members_as_percent_of_their_mean_size": 9.2}, "r²SCAN against HSE06": {"on_each_member's_sign": {"agree": 3, "disagree": 0}, "on_each_pair's_order": {"agree": 3, "disagree": 0}, "mean_difference": 0.173, "mean_absolute_difference_as_percent_of_the_mean_size": 3.7, "mean_absolute_difference_in_changes_between_members_as_percent_of_their_mean_size": 4.6}}}, {"quantity": "the energy that passivation takes up, in eV, with atoms exchanged with their elements and the Fermi level at mid-gap in 4H-SiC", "methods_and_checks": ["Plane-wave PAW DFT, with waves that fade out about a cutoff of 510 eV and end at 561, the one k-point (¼, ¼, ¼) and 0.01 eV of Gaussian smearing. The meta-GGA r²SCAN and the screened hybrid HSE06 each relaxed all the atoms, at a fixed lattice. The learned potential PET-MAD proposed the forms. Each defect is in its lowest held charge, and a group such as OH is whole unless a note says otherwise. A layer's band edges are calculated apart, in the same functional on a k-mesh, and lined up by the potential at its inner atoms. They are the bulk material's, and lack a thin layer's confinement, though a monolayer's are those of the lone sheet. A crystal's have r²SCAN's shift from spin–orbit coupling, which nothing else has, and a glass's lie in the tails of its bands. Against 10 measured activation energies of H₂'s reaction with dangling bonds and of the H's loss, with zero-point terms, HSE06 was 0.35 eV off on average (16% of their size). That missed our marks, but beat predicting no change between like cases. The others' mean misses were: HISS 0.36 eV (17%), r²SCAN 0.39 eV (18%). At the Si and Ge of a channel, its barriers counted from H₂ in the gas were on average 0.33 eV too low (21%), and its energies to free an H atom 0.48 eV too high (18%). Some of the measured barriers count from H₂ dissolved in the oxide, which could move that first error by 0.1 eV (6%) either way. Those are all in Si, SiGe, SiC or SiO₂, and no other material's, passivant's or step's energy was checked. r²SCAN's anharmonic X–H stretches were on average 2.6% from 12 measured ones, some of them on free surfaces. That failed our check, as it did no better between like cases than predicting no change. Against 10 measured levels of dangling bonds at Si and SiC under SiO₂, HSE06 was 0.58 eV off on average (28% of the gap). That failed our check, as it did no better between like cases than predicting no change. On Si its +1/0 levels were on average 0.31 eV too low (28%), and its 0/−1 levels 0.13 eV too high (12%). On SiC those of a C adatom over a second-layer C, which may not be the measured centre, were 2.01 eV too high (62%). On the hollow site, which was tried afterwards, its +1/0 level was 0.43 eV too low (13%), and its 0/−1 level 0.92 eV too high (28%). Against 46 measured levels of main-group defects in bulk crystals, placed in the middle of such stacks' channels, HSE06 gave a value for 43, and was 0.13 eV off on average (7% of the gap). That missed our marks, but beat predicting no change between like cases. Against 24 measured levels of transition metals placed likewise, HSE06 was 0.18 eV off on average (13% of the gap). That passed our check. Against 9 measured levels in insulators, which are less surely assigned, HSE06 gave a value for 7, and was 0.54 eV off on average (8% of the insulator's calculated gap), mostly too low. That missed our marks, but beat predicting no change between like cases. Against 36 measured valence offsets at insulators, HSE06 was 0.73 eV off on average (36% of their size), mostly too low. That missed our marks, but beat predicting no change between like cases. HSE06's isotropic hyperfine couplings were a median of 22% from 9 measured ones. That missed our marks, but beat predicting no change between like cases."], "members": [{"member": "a dangling bond on C, backed by three Si (a C adatom over a second-layer C), at H182, 0.4 Å into the amorphous SiO₂ from interface 1, the Si face, (0001), of 4H-SiC under nitrided SiO₂", "note": "At mid-gap HSE06 has the charge +1 when bare, and 0 with the passivant. The stack was built round an H atom at this site, so a larger passivant may have less room than one that was there as the insulator grew.", "HSE06": -3.24, "HISS": -3.25, "r²SCAN": -3.4}, {"member": "a dangling bond on C, backed by three Si, at H184, 1.0 Å into the 4H-SiC from interface 2, the C face, (000-1), of 4H-SiC under nitrided SiO₂", "note": "The stack was built round an H atom at this site, so a larger passivant may have less room than one that was there as the insulator grew.", "HSE06": -2.79, "HISS": -2.92, "r²SCAN": -2.82}, {"member": "a dangling bond on Si, backed by three C, at H183, 0.7 Å into the 4H-SiC from interface 1, the Si face, (0001), of 4H-SiC under nitrided SiO₂", "note": "The stack was built round an H atom at this site, so a larger passivant may have less room than one that was there as the insulator grew.", "HSE06": -5.62, "HISS": -5.89, "r²SCAN": -5.73}], "agreement": {"margin": 0.05, "all methods": {"on_each_member's_sign": {"agree": 3, "disagree": 0}, "on_each_pair's_order": {"agree": 3, "disagree": 0}}, "HISS against HSE06": {"on_each_member's_sign": {"agree": 3, "disagree": 0}, "on_each_pair's_order": {"agree": 3, "disagree": 0}, "mean_difference": -0.137, "mean_absolute_difference_as_percent_of_the_mean_size": 3.5, "mean_absolute_difference_in_changes_between_members_as_percent_of_their_mean_size": 9.2}, "r²SCAN against HSE06": {"on_each_member's_sign": {"agree": 3, "disagree": 0}, "on_each_pair's_order": {"agree": 3, "disagree": 0}, "mean_difference": -0.1, "mean_absolute_difference_as_percent_of_the_mean_size": 2.6, "mean_absolute_difference_in_changes_between_members_as_percent_of_their_mean_size": 4.6}}}]}